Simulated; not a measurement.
{"formula": "Pd4In", "space_group": "C2/m", "property": "relaxed structure and formation energy", "method": {"name": "r²SCAN", "program": "dft", "known_error": "On alloys and other crystals with few anions or none in our tests, it missed measured formation enthalpies by 0.05 eV per atom and volumes by 1.5% on average. Its competing phases and elements may have used any of our builds. Put on one zero, their energies agreed within 0.13 meV per atom in nine of ten, but about one magnetic run in fifty ended in another state."}, "notes": ["A learned potential took the relaxation's first steps, and DFT finished it. No distortion of lower symmetry was looked for, except any that an order of spins or orbitals brings, so the crystal may be unstable against one.", "The hull is built from a list of measured and predicted phases of these elements, in the same method. Most of those were relaxed by a learned potential and then loosely by DFT, which in a few left the potential's cell as it was.", "In our tests the cohesive energies of 22 transition metals missed by 0.4 eV per atom on average, and a compound carries its elements' errors in proportion.", "The states at the Fermi level are averaged over about 0.1 eV.", "A label such as Pd1 counts that element's sites, in the structure's order.", "The formation energy is relative to fcc Pd (ferromagnetic in r²SCAN, unlike the real metal; the moments lower that metal by about 10 meV per Pd atom) and tetragonal In."], "caution": "Some of these results are doubtful; see the notes after them.", "structure": {"cell": {"a": 7.468, "b": 4.681, "c": 4.926, "beta": 112.63}, "sites": [["Pd", "4i", 0.1989, 0, 0.5923], ["Pd", "4i", 0.3996, 0, 0.1998], ["In", "2a", 0, 0, 0]], "relaxed_in": "r²SCAN", "before_relaxation": {"source": "a calculated one from the Alexandria database", "space_group": "C2/m", "cell": {"a": 7.552, "b": 4.717, "c": 4.992, "beta": 113.05}, "sites": [["Pd", "4i", 0.199, 0, 0.5926], ["Pd", "4i", 0.3998, 0, 0.2004], ["In", "2a", 0, 0, 0]]}}, "values": {"formation_energy_eV_per_atom": -0.366, "energy_above_hull_meV_per_atom": 48, "cohesive_energy_eV_per_atom": 4.13, "band_gap_eV": 0.0, "states_at_fermi_level_per_eV_per_atom": 0.36, "unenhanced_sommerfeld_coefficient_mJ_per_K2_per_mol_of_atoms": 0.86, "density_g_per_cm3": 11.29, "volume_Å3_per_atom": 15.89, "magnetic_order": "none", "dimensions_of_bonding": 3, "is_polar": false, "nearest_neighbours_Å": {"Pd–In": 2.72}, "neighbours": {"Pd1": "2 In at 2.72 and 2.92 Å and 8 Pd at 2.72 to 2.87 Å", "Pd2": "3 In (2 at 2.75 and 1 at 2.76 Å) and 7 Pd at 2.75 to 2.90 Å", "In": "10 Pd at 2.72 to 2.92 Å"}, "lowest_mixture_of_other_formulas": [{"formula": "Pd5In", "space_group": "Cmmm", "share_of_atoms": 0.6, "formation_energy_eV_per_atom": -0.342, "structure_is_from": "Alexandria"}, {"formula": "Pd3In", "space_group": "I4/mmm", "share_of_atoms": 0.4, "formation_energy_eV_per_atom": -0.503, "structure_is_from": "the Materials Project"}], "energy_above_that_mixture_meV_per_atom": 41}, "notes_on_the_results": {"notes": ["In a separate calculation of its elastic constants at 0 K, a strain lowered the structure's energy, so it came out mechanically unstable. These values are for it undistorted.", "The crystal lies 48 meV per atom above another structure of this formula, one from our own calculations in space group I4/m. That structure has a formation energy of −0.414 eV per atom and 15.7 Å³ per atom, and is listed with 5 atoms in its primitive cell. On its own mesh of k-points, that structure's gap is zero in r²SCAN.", "The relaxed crystal is itself among the listed phases, one from Alexandria.", "No lower state came from starting with parallel spins."]}, "run_times": {"relaxation_and_ground_state": ["The learned potential PET-MAD, first guess at the structure, which DFT may not use (5 atoms): 15 s on 4 vCPUs (Intel Xeon).", "r²SCAN single point, 5 runs (5 atoms): from 8 s (5×5×5 k-mesh, spin-polarised) to 20 s (1,089 k-points) on 4 vCPUs (AMD EPYC), summing to 63 s.", "r²SCAN relaxation, 2 runs (5 atoms): 9 s (480 k-points, 6 steps) and 12 s (1,089 k-points, 4 steps) on 16 vCPUs (AMD EPYC).", "r²SCAN single point with band energies (5 atoms, 567 k-points, bands at 716 k-points): 9 s on 16 vCPUs (AMD EPYC).", "Together these used 13 vCPU-minutes."]}}